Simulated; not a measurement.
{"property": "core-level binding energies and their shifts (XPS)", "surface": "α-cristobalite SiO₂(101) with 2.4 OSiMe₃ and 2.4 OH per nm²", "species": "SF4 (sulfur tetrafluoride), after a reaction on the surface. It is split into CH3F3S (with CH3 from the slab, with no bond to the surface) and F (bonded to the surface's Si). Within the adsorbate 1 S–F bond opened. Within the slab 1 Si–C bond opened.", "structure_from": "r²SCAN+rVV10 in our DFT code relaxed it, after a search with a learned potential. That search was for the whole adsorbate and met this product on the way, so other products may lie lower, and the barrier to it wasn't calculated. In that functional it lies at -2.50 eV from the clean slab and the free adsorbate.", "series": ["Core levels of the products of the adsorption of fluorinating gases on α-cristobalite SiO₂(101) with 2.4 OSiMe₃ and 2.4 OH per nm², changing the gas", "Core levels of the products of the adsorption of compounds of S on α-cristobalite SiO₂(101) with 2.4 OSiMe₃ and 2.4 OH per nm², changing the ligands", "Core levels of the products of the adsorption of the compounds MF4 on α-cristobalite SiO₂(101) with 2.4 OSiMe₃ and 2.4 OH per nm², changing the central atom M", "Core levels of the products of the adsorption of SF4 on the metals, nitrides and oxides that meet in selective deposition, changing the surface"], "slab": "The slab was cut from the bulk crystal, with two sheets of tetrahedra. Its lowest layers are held at the bulk's places, and their cut bonds are capped with H. Its top was annealed with the learned potential PET-MAD-S 1.6, and r²SCAN+rVV10 then chose among several forms. SiMe₃ took the place of H in half of the silanols. Here its cell has 64 O, 36 Si, 48 H, 12 C, S and 4 F in all, on 1.63 nm², which makes 0.61 of the added species per nm². The groups are crowded, and this is one of several ways to place them.", "definition": "A binding energy is the energy that takes one electron out of that atom's core shell, with the other electrons relaxed and the nuclei held, as in the main line of an X-ray photoelectron spectrum (XPS). It counts from the clean face's vacuum level, with the substrate's own lines held where they are on the clean face, as spectra are aligned in practice. A measured spectrum counts from the sample's Fermi level, and so lies several eV lower, so it's the distances between the lines here, the substrate's included, that compare with one. A shift is this line less the other, so that a positive one is a higher binding energy. Its initial-state part is the change in the depth of the shell's Kohn–Sham level without a hole, and its final-state part is the rest, which is negative where the hole is better screened. Satellites, multiplets and vibrations are left out.", "method": "Plane-wave PAW DFT in VASP 6.6.1, in r²SCAN, HSE06 and PBEsol, all on that one structure, with a cutoff of 450 eV, real-space projectors, Gaussian smearing of 0.05 eV, the Γ point, and the Coulomb kernel cut off across the vacuum. The PAW files are O, Si_GW, H, C, S_GW and F. Each energy is the difference of two self-consistent total energies, with and without the hole (ΔSCF). The hole is spherical and has no spin, and the rest of the core is frozen. The runs have no spin. The electron leaves the slab. Our own classical correction turns the thin slab, with a hole in every cell, into a thick solid with one hole. It treats the hole as a charge in a layered dielectric (after Komsa and Pasquarello, Phys. Rev. Lett. 110, 095505, 2013), whose permittivity is the slab's own answer to a field in r²SCAN. With a hole the bands' fillings are held, with few or no empty bands, so VASP's warnings of too few bands and of their order are expected. The energy is minimised until a step gains under 3 meV, or for at most 16 steps (twice, if those still gain over 30), in PBEsol from the ground state's orbitals, and then in each other functional from the last one's. That aims at the state which grows out of the ground state, though where the hole pulls an empty level down, electrons can drift into it. Charges are Bader's, from critic2, and count the hole's own. They're only a rough guide to a shift, since a hole makes its atom's basin swell, and the border between two atoms of one element moves easily. So a species' gain of Bader electrons overstates what the hole draws from the slab, most of all where its atom is bonded to the surface. A bond here is a distance within about 0.4 Å of the sum of two covalent radii.", "scale": "The calculation gives only differences, so each functional is made to match one measured line of each element, which no shift depends on: S 2p3/2 at 170.2 eV in H2S gas (as given by Jolly, 1980); F 1s at 694.31 eV in HF gas (as given by Beach, 1985); Si 2p3/2 at 107.1 eV in SiH4 gas (our estimate from the 107.3 eV that Ozaki et al., 2016 give for Si 2p, which we take for the doublet's centre); C 1s at 290.84 eV in CH4 gas (as given by Wang and Chong, 2025); O 1s at 539.9 eV in H2O gas (as given by Ozaki et al., 2016).", "known_errors": "Our lab check was on OH, water and small molecules on oxides, half of them on TiO₂. r²SCAN missed 14 measured shifts between two lines of one element in one sample by 0.30 eV on average, or 11% of their mean size (HSE06 by 0.31 eV and PBEsol by 0.29 eV), and by 1.1 at most, and had the right sign in 14 of the 14 of 0.2 eV or more. It missed 4 distances between lines of unlike elements by 0.34 eV on average, or 0.16% (HSE06 by 0.26 eV and PBEsol by 0.53 eV), and by 0.5 at most. That met our own marks. It had no case like this one, with such a species on this sort of substrate, so these values' errors may be larger. On the molecules by which we chose the PAW files, r²SCAN's shifts differed on average from those of all-electron PySCF, whose whole core relaxes, by 0.29 eV for S (6%; 6 molecules; 0.05 eV in the final-state part alone), 0.03 eV for F (3%; 8 molecules; 0.01 eV in the final-state part alone), 0.18 eV for Si (7%; 6 molecules; 0.11 eV in the final-state part alone), 0.05 eV for C (1%; 10 molecules; 0.03 eV in the final-state part alone) and 0.03 eV for O (2%; 8 molecules; 0.05 eV in the final-state part alone). In tests on a few insulators and semiconductors, a line moved by 0.03 eV on average and 0.16 at most with the holes twice as far apart, at the same coverage (21 holes, in PBEsol); by 0.03 eV on average and 0.10 at most with a thicker slab (9 holes, in PBEsol); by 0.01 eV on average and 0.08 at most with a finer k-mesh (15 holes, in PBEsol); by 0.03 eV on average and 0.13 at most with a cutoff of 600 eV and exact projectors (9 holes, in r²SCAN). Between our thin slabs of one compound, the distance of the substrate's own lines from each other varies by up to about 0.4 eV (0.7 in SrTiO₃). No shift of a surface species from a free molecule was checked against measurements, and such a one also has the error of the face's vacuum level. The lines are for this coverage, and include the field of the species in the other cells. In three PBEsol tests outside metals, a quarter of the coverage moved a line by 0.14 to 0.37 eV, or 14 to 27% of the species' change to the vacuum level. A line also depends on its structure: bonds 0.02 Å shorter moved one molecule's Hf 4f by 0.22 eV.", "substrate": {"about": "Its own lines are of a hole on one atom near the clean slab's middle, which is only 7 Å under its outermost atoms, moved by their initial-state shifts to the mean of that element's atoms there.", "binding_energy_eV": {"Si 2p3/2": {"r²SCAN": 107.84, "HSE06": 107.87, "PBEsol": 107.58}, "O 1s": {"r²SCAN": 537.27, "HSE06": 537.23, "PBEsol": 537.22}}, "electronic_permittivity_in_the_slab's_middle_in_r²SCAN": 2.2, "change_of_the_vacuum_level_from_the_clean_face's_in_r²SCAN_eV": 0.5}, "lines": [{"line": "S 2p3/2", "atom": "S1", "which_is": "S in F3S, bonded to 3 F, and to C of the surface", "atoms_like_it_with_itself": 1, "bond_lengths_ang": {"F": [1.59, 1.71, 1.73], "surface C": [1.79]}, "height_over_the_clean_face's_outermost_heavy_atom_ang": 0.7, "binding_energy_eV": {"r²SCAN": 173.34, "HSE06": 173.62, "PBEsol": 173.1}, "shifts": [{"from": "free SF4's S bonded to 4 F", "eV": {"r²SCAN": -4.06, "HSE06": -4.14, "PBEsol": -3.95}, "initial-state_part_in_r²SCAN_eV": -2.73, "final-state_part_in_r²SCAN_eV": -1.33}], "in_r²SCAN": {"bader_charge_without_and_with_the_hole_e": [1.83, 1.48], "species'_gain_of_bader_electrons_with_the_hole": 0.52, "correction_for_the_hole's_images_already_included_eV": 2.33}}, {"line": "F 1s", "atom": "F2", "which_is": "F, bonded to Si of the surface", "atoms_like_it_with_itself": 1, "bond_lengths_ang": {"surface Si": [1.61]}, "height_over_the_clean_face's_outermost_heavy_atom_ang": -0.8, "binding_energy_eV": {"r²SCAN": 691.1, "HSE06": 691.01, "PBEsol": 691.01}, "shifts": [{"from": "free SF4's F bonded to S (the mean of 4 such atoms, at 693.94 eV in r²SCAN, which lie from 692.80 to 695.08)", "eV": {"r²SCAN": -2.83, "HSE06": -2.92, "PBEsol": -2.88}, "initial-state_part_in_r²SCAN_eV": -2.15, "final-state_part_in_r²SCAN_eV": -0.68}], "in_r²SCAN": {"bader_charge_without_and_with_the_hole_e": [-0.86, -0.04], "species'_gain_of_bader_electrons_with_the_hole": 0.15, "correction_for_the_hole's_images_already_included_eV": 2.22}}, {"line": "F 1s", "atom": "F3", "which_is": "F in F3S, bonded to S", "atoms_like_it_with_itself": 2, "bond_lengths_ang": {"S": [1.73]}, "height_over_the_clean_face's_outermost_heavy_atom_ang": 0.5, "binding_energy_eV": {"r²SCAN": 689.99, "HSE06": 689.89, "PBEsol": 690.01}, "shifts": [{"from": "free SF4's F bonded to S (the mean of 4 such atoms, at 693.94 eV in r²SCAN, which lie from 692.80 to 695.08)", "eV": {"HSE06": -4.03, "PBEsol": -3.88}, "initial-state_part_in_r²SCAN_eV": -2.61, "final-state_part_in_r²SCAN_eV": -1.33}], "in_r²SCAN": {"bader_charge_without_and_with_the_hole_e": [-0.67, 0.03], "species'_gain_of_bader_electrons_with_the_hole": 0.21, "range_of_the_like_atoms'_initial-state_shifts_from_this_one_eV": [0.0, 0.08], "correction_for_the_hole's_images_already_included_eV": 2.33}}, {"line": "F 1s", "atom": "F4", "which_is": "F in F3S, bonded to S", "atoms_like_it_with_itself": 1, "bond_lengths_ang": {"S": [1.59]}, "height_over_the_clean_face's_outermost_heavy_atom_ang": 1.6, "binding_energy_eV": {"r²SCAN": 692.4, "HSE06": 692.4, "PBEsol": 692.29}, "shifts": [{"from": "free SF4's F bonded to S (the mean of 4 such atoms, at 693.94 eV in r²SCAN, which lie from 692.80 to 695.08)", "eV": {"HSE06": -1.53, "PBEsol": -1.6}, "initial-state_part_in_r²SCAN_eV": -0.64, "final-state_part_in_r²SCAN_eV": -0.9}], "in_r²SCAN": {"bader_charge_without_and_with_the_hole_e": [-0.67, 0.04], "species'_gain_of_bader_electrons_with_the_hole": 0.26, "correction_for_the_hole's_images_already_included_eV": 2.38}}, {"line": "Si 2p3/2", "atom": "Si5", "which_is": "surface Si bonded to O and 2 C, and to F of the species", "atoms_like_it_with_itself": 1, "bond_lengths_ang": {"O": [1.65], "C": [1.84, 1.84], "species F": [1.61]}, "height_over_the_clean_face's_outermost_heavy_atom_ang": -1.4, "binding_energy_eV": {"r²SCAN": 106.81, "HSE06": 106.84, "PBEsol": 106.67}, "shifts": [{"from": "the substrate's own line", "eV": {"r²SCAN": -1.03, "HSE06": -1.03, "PBEsol": -0.92}, "initial-state_part_in_r²SCAN_eV": -1.01, "final-state_part_in_r²SCAN_eV": -0.02}], "in_r²SCAN": {"bader_charge_without_and_with_the_hole_e": [3.01, 2.56], "correction_for_the_hole's_images_already_included_eV": 2.19}}, {"line": "C 1s", "atom": "C6", "which_is": "surface C bonded to 3 H, and to S of the species", "atoms_like_it_with_itself": 1, "bond_lengths_ang": {"H": [1.08, 1.09, 1.09], "species S": [1.79]}, "height_over_the_clean_face's_outermost_heavy_atom_ang": -1.0, "binding_energy_eV": {"r²SCAN": 290.44, "HSE06": 290.53, "PBEsol": 290.35}, "in_r²SCAN": {"bader_charge_without_and_with_the_hole_e": [-0.14, -1.16], "correction_for_the_hole's_images_already_included_eV": 2.26}}], "agreement_of_the_functionals": {"shifts_whose_sign_they_agree_on": 5, "shifts_whose_sign_they_disagree_on": 0, "their_mean_span": "0.12 eV, or 5% of the shifts' mean size"}, "clean_face's_top_atoms'_binding_energies_in_r²SCAN_eV": ["C bonded to 3 H and Si, 0.0 Å deep: 289.00", "Si bonded to O and 3 C, 1.4 Å deep: 105.70", "Si bonded to 4 O, 4.9 Å deep: 107.86", "C bonded to 3 H and Si, 0.8 Å deep: 288.84", "C bonded to 3 H and Si, 1.9 Å deep: 288.60", "Si bonded to 4 O, 4.3 Å deep: 107.73"], "structure": {"about": "In Å, with z along the outward normal. The atoms with lines are numbered, and the rest of the species and the slab's nearest atoms follow.", "cell_ang": [[12.857, 0.0, 0.0], [-2.052, 12.692, 0.0], [0.0, 0.0, 23.0]], "atoms": ["S1 0.00 0.00 0.00", "F2 -1.54 -1.97 -1.52", "F3 1.66 -0.44 -0.18", "F4 0.50 1.23 0.86", "Si5 -3.04 -1.88 -2.09", "C6 0.07 0.66 -1.66", "F -1.59 0.61 0.20", "H -0.87 1.14 -1.91", "H 0.90 1.36 -1.68", "H 0.29 -0.18 -2.31", "O -3.05 -2.77 -3.47", "C -4.16 -2.70 -0.88", "C -3.36 -0.11 -2.49", "H 3.05 0.75 -1.69", "H -3.86 -3.75 -0.76", "H -5.19 -2.69 -1.24", "H -2.65 0.24 -3.24", "H -4.36 0.03 -2.90", "H -3.26 0.52 -1.61", "H -4.12 -2.22 0.10", "H 1.04 -2.92 -1.23", "H 0.67 -2.93 -2.95", "H 2.21 3.08 -0.38", "H 4.10 -1.70 -0.94", "H -1.59 -4.70 -0.70", "H -1.93 -4.64 -2.43", "Si -2.77 -2.36 -5.01", "H 2.15 0.74 -3.96", "C 1.15 -3.50 -2.15", "H -5.40 -0.30 -0.61", "C -1.39 -5.19 -1.66"]}, "run_times": ["the ground state of a slab in VASP, in PBEsol and then r²SCAN and then HSE06, with its answer to a field (165 atoms): 2,170 s on 16 vCPUs (AMD EPYC).", "a core hole of a slab in VASP, in PBEsol and then r²SCAN and then HSE06, 6 runs (165 atoms): 818 to 1,228 s each on 16 vCPUs (AMD EPYC, Intel Xeon)."]}